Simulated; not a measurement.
{"formula": "MnPt", "space_group": "P4/mmm", "property": "dilute substitutional solute", "of": {"solute": "Cr"}, "method": {"name": "r²SCAN supercell, relaxed in a fixed cell and corrected for its strain", "program": "dft", "known_error": "In pure non-magnetic metals, plain r²SCAN missed 22 measured heats of solution by 0.13 eV on average and up to 0.5, 32 changes of volume by 0.6 Å³ and up to 3.8, with transition metals' the worst, and 18 bindings with a vacancy by 0.07 eV and up to 0.2, and all three heats at saturation were 0.3 to 0.7 eV too high; no compound was checked; no magnet was checked in this functional."}, "notes": ["One atom of Cr took the place of one of Mn or Pt in an antiferromagnetic supercell of 48 atoms that repeats every 9.3 Å, and the atoms were relaxed in the fixed cell. Each of two unlike sites was calculated.", "No site between the atoms was calculated. Each relaxation kept its starting symmetry, so a lower form with less would have been missed. Zero-point motion and the entropy of vibrations are left out.", "The values leave out spin–orbit coupling.", "The remaining notes are on the crystal's structure and ground state.", "r²SCAN can give a metal moments that are too large, or that the real one lacks, and can choose the wrong order.", "r²SCAN's large moments on Mn made several metals' volumes over 5% too large in our tests."], "values": {"replaces": "Mn", "heat_of_solution_from_its_element_eV": -0.92, "chemical_potential_of_the_replaced_atom_for_that_heat_from_its_element_eV": -1.23, "heat_of_solution_at_saturation_eV": -0.25, "change_of_volume_Å3_per_solute_atom": -0.2, "solute_moment_μB": 3.4}, "structure": {"cell": {"a": 2.834, "c": 3.659}, "sites": [["Mn", "1a", 0, 0, 0], ["Pt", "1d", 0.5, 0.5, 0.5]], "relaxed_in": "r²SCAN", "starting_structure": "a measured one from the Crystallography Open Database"}, "ground_state": {"method": "r²SCAN", "program": "dft", "energy_above_hull_meV_per_atom": 0, "magnetic_order": "antiferromagnetic"}, "notes_on_the_results": {"notes": ["Its heat of solution on Mn is −0.92 eV, counted from antiferromagnetic bcc Cr (space group Im-3m), so dissolving it gives off heat. That is for the growth of the host that favours the solute most, with a chemical potential, counted from the element at 0 K, of −1.23 eV for Mn, in equilibrium with solid Mn₃Pt₅ (structure by analogy). It would be 0.58 eV on Pt, in the growth that favours each. At saturation the heat on Mn is −0.25 eV, with chemical potentials, counted from the elements at 0 K, of −0.67 eV for Cr and −1.23 eV for Mn, in equilibrium with solid CrPt from the Materials Project. With little or no cost even then, it may dissolve far beyond the dilute limit, or form a compound that isn't listed. r²SCAN puts the magnetic metal Cr too low in energy beside many of its compounds, so a heat that is counted from it may be some tenths of an eV too high, above all where the solute loses its moment.", "Relaxing moves the nearest atoms: 8 Pt by 0.01 Å outwards on average; 4 Mn by 0.03 Å inwards on average. By the cell's stress and the host's bulk modulus, each atom of Cr would hardly change the crystal's volume, by −0.2 Å³. The Cr has a moment of 3.41 μB. A real solute's may fluctuate or be screened, which this calculation can't show, and its size and heat depend on it."]}, "run_times": {"this_property": ["Choice of a supercell: 3 s on 16 vCPUs (Intel Xeon).", "r²SCAN single point, 3 runs (4 atoms, 2,592 k-points, spin-polarised): 36 to 39 s each on 4 vCPUs (AMD EPYC), summing to 1.9 min.", "r²SCAN single point, 6 runs (48 atoms, spin-polarised): from 55 s (3×3×3 k-mesh) to 5.5 min (216 k-points) on 16 vCPUs, summing to 14 min.", "r²SCAN relaxation in a fixed cell, 4 runs (48 atoms, 3×3×3 k-mesh, spin-polarised): from 51 s (3 steps) to 2.0 min (4 steps) on 16 vCPUs, summing to 5.8 min.", "Together these used 5.5 vCPU-hours.", "Its runs, timed or not, include those on the perfect crystal, but not any shared ones behind its elements' energies and its competing phases."]}}